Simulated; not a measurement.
{"subject": "a clean grain boundary", "material": "MgO (rock salt)", "boundary": "Σ3 (11-1)/(-1-15)[1-10] asymmetric tilt boundary", "method": "Plane-wave PAW DFT in our DFT code, at 0 K, without vibrations or spin–orbit coupling. The cell is a periodic bicrystal of 90 atoms, with two equivalent boundaries about 19 Å apart. r²SCAN relaxed its atoms (to 0.01 eV/Å, from a shaken start in place of the program's test for saddles) and its third vector, with the other two held at r²SCAN's bulk lattice. The boundary's energy is the bicrystal's excess over the perfect crystal, on the same k-points in the plane. The work of separation is the energy to part one boundary into two faces in 2 times its repeat, so it has no plastic work and no larger reconstruction. The faces are as the cut leaves them, and may keep part of the boundary. They may also be rough, or rebuild within that repeat as they relax. r²SCAN relaxed the faces on a coarser mesh, and their energy is on one as fine as the bicrystal's. Wherever its k-points in the plane aren't the bicrystal's, the work counts from a further single point of the bicrystal on them. The values in HSE06 and PBEsol are single points on r²SCAN's structures, scaled evenly to each method's own bulk volume. The bicrystal's mesh has 20 k-points (12 in HSE06), a Gaussian smearing of 0.01 eV is extrapolated to none, and the smooth cutoff's middle is 540 eV in r²SCAN, 510 eV in HSE06 and 510 eV in PBEsol. The search for lower electronic states was on for these energies.", "search": "Potentials only proposed the structures. 371 trials, many with annealing, varied the grains' slide and the boundary's number of atoms, in repeats of up to 2 coincidence cells, at the crystal's own composition. Most ran on the learned potential NEP89, and the learned potential PET-MAD ranked the best. The first two searches, which were independent, ended on the same energy. r²SCAN relaxed 4 candidates, and this is the lowest that ended soundly, or the simplest within 0.003 J/m² plus 0.7% of it. The cut is the weakest that the potential found in 424 trials, in the boundary's own repeat and a larger one. It tried flat and wavy cuts, and others from annealing which side each atom goes to, on a fitted count of broken bonds.", "lab_check": "Too few measurements could be compared to pass or fail our energies of oxides' boundaries. The mean error of r²SCAN was 0.83 J/m² for 2 loosely measured polycrystals, MgO and Al₂O₃ (45% of their size). Two or three ordered boundaries stood for each.", "our_tests": "These are of samples from all our crystals. Of 62 boundaries searched again, about three times as long and from other seeds, 4 fell by 3 to 5% in energy and no other by over 1%. In 30, grains 1.7 times as thick changed the energy by 1.3% on average (at most 6.5%), and the excess volume by 0.03 Å (10% of its mean). Relaxing 13 again, with no symmetry and the program's own tolerances and test for saddles, left 12 within 0.5%, while one grain of the other transformed. On six, VASP's r²SCAN was within 3% of our DFT code's in the work of separation, and in the energy within 4%, or 0.003 J/m² for a twin of 0.02.", "doubts": ["Its work of separation is an upper bound, as a larger repeat or a further search may find a weaker cut."], "geometry": {"disorientation_deg": 60, "lower_grain's_directions": {"x": "[1-10]", "y": "[-1-1-2]"}, "r²SCAN_lattice_constants_A": [4.204, 4.204, 4.204], "in_series": ["the misorientation of the (111) twin, on other planes through [1-10], at 70.5° (the plane's inclination to (111))"]}, "boundary_energy_J_m2": {"r²SCAN": 2.567, "HSE06": 2.476, "PBEsol": 2.424}, "work_of_separation_J_m2": {"r²SCAN": 1.62, "HSE06": 1.42, "PBEsol": 1.5}, "agreement": "The methods agree on the sign of the boundary's energy, and span 6% of r²SCAN's value. The methods agree on the sign of the work of separation, and span 12% of r²SCAN's value.", "r²SCAN_plain_faces": {"about": "r²SCAN relaxed the perfect crystal's slab, 14 Å thick or more and in its smallest repeat, at the flat cut on this plane that the potential found weakest. Where the grains' planes differ, it's the mean of their two slabs. Those faces may be polar, and then lie far above the reconstructed ones that a real crystal would have. The work to those faces is the work of that cleaving less the boundary's energy.", "work_of_cleaving_the_perfect_crystal_J_m2": 8.32, "work_of_separation_to_those_faces_J_m2": 5.75}, "r²SCAN_form": {"about": "A bond joins unlike atoms within 2.63 Å, so any between like atoms go uncounted. An atom is disturbed if its nearest shells, of twelve or more atoms, lie, as a root mean square, over a tenth of the shortest bond from their places in either grain. A hole's radius is the distance from its middle to the nearest nucleus. Counts are for one boundary.", "excess_volume_A3_per_A2": 0.88, "repeat_in_coincidence_cells": 1, "repeat's_area_A2": 23.0, "the_boundary's_plane_is": "no mirror or glide plane", "disturbed_atoms_per_nm2": 56.6, "net_bonds_missing_per_nm2": 26.1, "bonds_cut_in_separation_per_nm2": 24.0, "shortest_distances_A": {"bicrystal": {"Mg–Mg": 2.73, "Mg–O": 1.89, "O–O": 2.77}, "bulk": {"Mg–Mg": 2.97, "Mg–O": 2.1, "O–O": 2.97}}, "roomiest_hole's_radius_A": {"bicrystal": 2.09, "bulk": 1.82}}, "r²SCAN_sites": {"about": "The 12 most disturbed of the boundary's unlike sites, and then the bulk's.", "columns": ["element", "height_over_the_boundary_A", "in_each_repeat", "bonds", "shortest_bond_A", "mean_bond_A", "voronoi_volume_A3", "bader_charge_e"], "rows": [["O", -0.56, 1, 4, 1.89, 1.97, 12.1, -1.72], ["O", -0.58, 1, 4, 1.89, 1.95, 11.4, -1.71], ["Mg", 0.91, 1, 4, 1.89, 1.94, 11.2, 1.71], ["Mg", -1.92, 1, 4, 1.89, 1.96, 12.0, 1.71], ["O", 1.11, 1, 5, 1.95, 2.1, 11.5, -1.74], ["Mg", -1.28, 1, 6, 1.97, 2.2, 10.6, 1.75], ["Mg", 1.29, 1, 6, 1.99, 2.17, 10.1, 1.75], ["O", 2.06, 1, 5, 2.02, 2.05, 10.6, -1.73], ["Mg", 2.47, 1, 5, 2.02, 2.07, 11.2, 1.74], ["Mg", -1.75, 1, 5, 1.97, 2.03, 10.5, 1.73], ["O", -2.83, 1, 6, 2.02, 2.14, 9.8, -1.75], ["O", 2.71, 1, 6, 1.99, 2.14, 9.8, -1.75], ["Mg", "bulk", null, 6, 2.1, 2.1, 9.3, 1.74], ["O", "bulk", null, 6, 2.1, 2.1, 9.3, -1.74]]}, "band_edges_eV": {"about": "The bicrystal's levels are of its sampled k-points alone, which can miss their extremes by tenths of an eV, and a level within about 0.05 eV of an edge can't be told from it. The grains' edges are the perfect crystal's, aligned by the potentials at the atoms in their middles, and where the grains differ, the edge nearer to midgap is taken, and their offset alone narrows the cell's gap. A level beyond its edge, or a gap wider than the crystal's, comes from that sampling or the thin grains, and means only that no level was found in the gap there.", "r²SCAN": {"gap": 3.47, "the_perfect_crystal's_gap": 5.69, "highest_filled_level_over_the_valence_edge": 0.2, "lowest_empty_level_over_the_conduction_edge": -1.5, "upper_grain's_edges_over_the_lower's": 0.52}, "HSE06": {"gap": 4.42, "the_perfect_crystal's_gap": 6.55, "highest_filled_level_over_the_valence_edge": 0.11, "lowest_empty_level_over_the_conduction_edge": -1.49, "upper_grain's_edges_over_the_lower's": 0.53}, "PBEsol": {"gap": 2.79, "the_perfect_crystal's_gap": 4.62, "highest_filled_level_over_the_valence_edge": 0.19, "lowest_empty_level_over_the_conduction_edge": -1.18, "upper_grain's_edges_over_the_lower's": 0.46}}, "r²SCAN_other_forms": [{"repeat_in_coincidence_cells": 1, "boundary_energy_J_m2": 2.615, "excess_volume_A3_per_A2": 0.88}, {"repeat_in_coincidence_cells": 1, "boundary_energy_J_m2": 2.671, "excess_volume_A3_per_A2": 1.1}], "r²SCAN_structure": {"about": "The relaxed bicrystal, in Cartesian Å. One boundary lies at z = 19.09, and the other at about 1.", "cell": [[2.973, 0.0, 0.0], [1.486, 7.723, 0.0], [1.486, 1.979, 38.174]], "atoms": ["Mg 2.23 0.76 0.19", "O 2.23 1.96 1.66", "O 3.72 4.95 1.68", "Mg 2.23 3.86 2.38", "Mg 0.74 1.43 2.85", "Mg 3.72 6.27 3.02", "O 2.23 0.36 3.93", "O 0.74 3.01 4.02", "O 2.23 5.61 4.12", "Mg 2.23 2.19 5.20", "Mg 3.72 4.67 5.23", "Mg 2.23 7.29 5.28", "O 0.74 1.29 6.42", "O 2.23 3.85 6.47", "O 3.72 6.44 6.47", "Mg 3.72 3.00 7.67", "Mg 2.23 0.43 7.67", "Mg 2.23 5.58 7.67", "O 2.23 2.14 8.87", "O 2.23 7.30 8.88", "O 3.72 4.72 8.89", "Mg 3.72 6.44 10.09", "Mg 2.23 3.86 10.09", "Mg 0.74 1.28 10.09", "O 3.72 3.00 11.30", "O 3.72 8.15 11.31", "O 2.23 5.58 11.31", "Mg 2.23 2.15 12.52", "Mg 3.72 4.72 12.52", "Mg 2.23 7.29 12.52", "O 0.74 1.28 13.71", "O 2.23 3.87 13.72", "O 3.72 6.44 13.77", "Mg 3.72 8.15 14.91", "Mg 3.72 3.05 14.95", "Mg 2.23 5.53 14.98", "O 2.23 2.11 16.07", "O 3.72 4.71 16.17", "O 2.23 7.36 16.26", "Mg 3.72 1.45 17.17", "Mg 3.72 6.29 17.34", "Mg 2.23 3.86 17.81", "O 3.72 2.77 18.51", "O 2.23 5.77 18.52", "Mg 2.23 6.96 19.99", "O 3.72 8.20 20.19", "Mg 3.72 2.09 20.37", "O 2.23 3.32 21.15", "Mg 3.72 4.63 21.55", "O 2.23 6.14 21.80", "Mg 3.72 7.65 22.31", "O 3.72 1.26 22.73", "Mg 2.23 2.68 23.09", "O 3.72 4.16 23.54", "Mg 2.23 5.57 23.93", "O 3.72 6.99 24.31", "Mg 5.20 8.43 24.73", "O 2.23 2.13 25.14", "Mg 3.72 3.56 25.54", "O 2.23 5.00 25.95", "Mg 3.72 6.42 26.35", "O 5.20 7.85 26.75", "Mg 2.23 1.56 27.16", "O 3.72 2.99 27.56", "Mg 2.23 4.42 27.97", "O 3.72 5.85 28.37", "Mg 5.20 7.28 28.78", "O 3.72 8.71 29.18", "Mg 3.72 2.42 29.58", "O 2.23 3.85 29.99", "Mg 3.72 5.28 30.39", "O 2.23 6.71 30.80", "Mg 3.72 8.14 31.20", "O 3.72 1.85 31.61", "Mg 2.23 3.28 32.01", "O 3.72 4.70 32.41", "Mg 2.23 6.14 32.82", "O 3.72 7.57 33.22", "Mg 5.20 8.99 33.63", "O 2.23 2.71 34.05", "Mg 3.72 4.14 34.43", "O 2.23 5.55 34.82", "Mg 3.72 7.02 35.27", "O 5.20 8.44 35.63", "Mg 2.23 2.05 36.05", "O 3.72 3.56 36.56", "Mg 2.23 5.07 36.81", "O 3.72 6.38 37.21", "Mg 5.20 7.61 37.99", "O 3.72 9.22 38.17"]}, "run_times": ["search for the boundary's low forms, on the learned potential NEP89 (in LAMMPS) and the learned potential PET-MAD, 2 runs: 327 to 338 s each on 16 vCPUs (AMD EPYC).", "r²SCAN relaxation of the bulk, in our DFT code (2 atoms): 5 s on 16 vCPUs (AMD EPYC).", "r²SCAN relaxation of one form of the boundary, with single points of it and of the perfect crystal, in our DFT code, 4 runs (82 to 180 atoms): 95 to 232 s each on 16 vCPUs (AMD EPYC, AMD EPYC 9755, Intel Xeon).", "r²SCAN single points of the bicrystal and the perfect crystal, in our DFT code, 3 runs (82 to 90 atoms): 16 to 26 s each on one H100.", "search for the weakest cut, on the learned potential PET-MAD, 3 runs (90 to 360 atoms): 112 to 367 s each on 16 vCPUs (AMD EPYC, Intel Xeon).", "r²SCAN relaxation and single point of the cleaved cell, in our DFT code, 5 runs (90 to 360 atoms): 21 to 106 s each on one H100.", "r²SCAN relaxation and single point of the cleaved cell, in our DFT code, 2 runs (180 atoms): 452 to 608 s each on 32 vCPUs (AMD EPYC, Intel Xeon).", "search for the weakest cut, which found no neutral one: 18 s on 16 vCPUs (Intel Xeon).", "search for the weakest cut, by annealing on broken bonds and then on the learned potential PET-MAD (180 atoms): 917 s on 16 vCPUs (AMD EPYC).", "r²SCAN single point of the bicrystal, on the k-points of its wider cleaved cell, in our DFT code (90 atoms): 11 s on one H100.", "HSE06 relaxation of the bulk, in our DFT code (2 atoms): 25 s on 16 vCPUs (AMD EPYC).", "HSE06 single points of the bicrystal and the perfect crystal, in our DFT code (90 atoms): 78 s on one H100.", "HSE06 single point of the cleaved cell, in our DFT code (180 atoms): 79 s on one H100.", "PBEsol relaxation of the bulk, in our DFT code (2 atoms): 5 s on 16 vCPUs (AMD EPYC).", "PBEsol single points of the bicrystal and the perfect crystal, in our DFT code (90 atoms): 25 s on one H100.", "PBEsol single point of the cleaved cell, in our DFT code (180 atoms): 15 s on one H100.", "PBEsol single point of the bicrystal, on the k-points of its wider cleaved cell, in our DFT code (90 atoms): 12 s on one H100.", "search for the perfect crystal's weakest flat cut, on the learned potential PET-MAD (12 atoms): 25 s on 8 vCPUs (AMD EPYC).", "r²SCAN relaxation and single point of the cleaved cell, in our DFT code, 2 runs (12 to 36 atoms): 1,371 to 4,288 s each on 8 vCPUs (Intel Xeon)."]}